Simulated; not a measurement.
{"formula": "Gd2ICl5", "space_group": "Pm", "property": "band gap", "method": {"name": "HSE06, without phonons or spin–orbit coupling, but for the values that name the coupling", "program": "dft", "known_error": "In our tests on 150 semiconductors to which it gave 1 to 4 eV, HSE06 missed the measured gap by 0.3 eV on average, and was up to about 1 eV too narrow in ionic ones."}, "notes": ["The least direct gap is taken within one spin.", "That is with the moments along c, and is only an estimate, since a magnet's band edges may be other states in the two methods.", "Coordinates of k are in the reciprocal axes of the conventional cell.", "The remaining notes are on the crystal's structure and ground state.", "r²SCAN+rVV10 can choose the wrong magnetic order, or give one to a crystal that really has none."], "caution": "The crystal's structure or ground state is in some doubt; see the notes after the results.", "structure": {"cell": {"a": 7.42, "b": 4.001, "c": 7.808, "beta": 112.18}, "sites": [["Gd", "1a", 0, 0, 0], ["Gd", "1b", 0.389, 0.5, 0.7042], ["I", "1a", 0.4316, 0, 0.4142], ["Cl", "1a", 0.1116, 0, 0.652], ["Cl", "1a", 0.5914, 0, 0.949], ["Cl", "1b", 0.2686, 0.5, 0.0112], ["Cl", "1b", 0.7978, 0.5, 0.7491], ["Cl", "1b", 0.9589, 0.5, 0.2231]], "relaxed_in": "r²SCAN+rVV10", "starting_structure": "a calculated one, made by putting other elements into a structure from the Materials Project or the Crystallography Open Database and relaxing it with the learned potential PET-OMat"}, "values": {"band_gap_eV": 3.75, "gap_type": "indirect", "valence_top_at": "zone-boundary point k = (0.5, 0, −0.5)", "conduction_bottom_at": "Γ", "least_direct_gap_eV": 3.79, "least_direct_gap_at": "Γ", "band_gap_with_spin_orbit_eV": 3.41}, "ground_state": {"method": "r²SCAN+rVV10", "program": "dft", "energy_above_hull_meV_per_atom": 23, "band_gap_eV": 2.52, "band_gap_with_spin_orbit_eV": 2.18, "magnetic_order": "ferromagnetic", "kind_of_order_is_decided_in_this_method": false}, "notes_on_the_results": {"notes": ["Both edges belong to the majority spin.", "The gap with spin–orbit coupling is HSE06's, less the 0.34 eV that the coupling takes from the gap in r²SCAN+rVV10 on this structure.", "The remaining notes are on the crystal's structure and ground state.", "The crystal's relaxation moved far from the starting structure.", "The crystal's strongest bonds, judged by their lengths, formed layers before its relaxation, and now form a three-dimensional network.", "The magnetic order is undecided, since the lowest states are too close to rank with confidence."]}, "run_times": {"this_property": ["HSE06 single point with band energies (8 atoms, 45 k-points, bands at 8 k-points, spin-polarised): 48 s on 16 vCPUs (Intel Xeon)."]}}